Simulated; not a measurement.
{"material": "P2₁/m Pt₆Si₅(001) on Pm-3n W(111)", "family": "joints between two conductors", "design": {"substrate": "W Pm-3n", "film": "Pt6Si5", "fit": 1}, "method": "One abrupt interface between two stoichiometric slabs in vacuum, at 0 K, with the film strained to the substrate. Indices are on the axes of each space group's standard setting. Each crystal was relaxed beforehand in r²SCAN+rVV10 in VASP. The learned potential PET-MAD ranked its faces and endings, and with D3 chose the arrangement, and but for magnetic metals and some other magnets set the film's thinning and inner displacements and each slab's far face, which DFT holds as they are. r²SCAN+rVV10 in our DFT code (PAW, 480 eV, dipole correction) relaxed up to 6 Å on each side of the interface, and the same atoms of each slab alone, for up to three pairs of endings. The values are those of the pair with the highest work of separation less the cost of its two cuts, which is the potential's less what the bare slabs gain in DFT.", "check_against_measurements": {"summary": "The works were compared with published values for 30 pairs. The 6 pairs of solid elements, whose values rest on estimated surface energies, were 0.27 J/m² off (root mean square), but the 24 of a metal on a carbide, nitride or boride, mostly measured as liquid drops and then raised by 28% (the median by which the solid metals' calculated surface energies exceed their liquids' measured surface tensions), were 1.3 J/m² too high on average, and their differences hardly beat predicting none (1.15 against 1.26 J/m²). The work functions of 41 faces, nearly all of elements, were 0.31 eV off, and 0.11 eV too low on average. Works between other compounds, and the distance, are unchecked. About a fifth of the library was added after this comparison: most of its magnets, ordered alloys and semimetals, every crystal of over 24 atoms, and those with Pr, Nd or a noble gas.", "properties": {"work of separation": {"bar": "missed, with an error in a change of 1.18 J/m², against a bar of 0.45 and 1.44 for predicting no change", "least_change_taken_as_resolved": "1.45 J/m²"}, "contact potential": {"bar": "missed, with an error in a change of 0.41 eV, against a bar of 0.30 and 0.82 for predicting no change", "least_change_taken_as_resolved": "0.45 eV"}}}, "warnings": ["Nothing tests how far the two crystals would react in time, or whether this interface could be grown. Other faces, endings or oxygen contents can give very different values."], "caution": "Some of these results are doubtful; see the notes after them.", "substrate": {"formula": "W", "space_group": "Pm-3n", "lattice_lengths_A": [5.037, 5.037, 5.037], "face": "(111)", "cells_in_the_ending": 1, "outer_planes_before_relaxing": "W, W₃ at 0.7 Å, W at 1.5 Å, W₃ at 2.2 Å", "bare_work_function_eV": 4.36}, "film": {"formula": "Pt6Si5", "space_group": "P2_1/m", "lattice_lengths_A": [6.174, 3.518, 15.455], "face": "(001)", "cells_in_the_ending": 1, "outer_planes_before_relaxing": "Si, PtSi at 0.8 Å, Pt₂ at 2.5 Å", "on_the_relaxed_bare_face": "each element's outermost atom lies at a depth of 0.0 Å for Si and 0.6 Å for Pt", "note": "The lattice lengths are the unstrained crystal's, and the bare levels the strained film's.", "bare_work_function_eV": 5.14}, "fit": "2 cells of Pt₆Si₅(001) on 1 of W(111), with [1-10] along [10-1], in 43.9 Å² and 76 atoms; the film is strained by +1.2% and −0.1% in the plane and −0.2% along its normal", "values": {"work_of_separation_J_per_m2": 5.48, "shortest_distance_across_A": 2.49, "contact_potential_eV": 0.78}, "standard_errors": {"work_of_separation_J_per_m2": 0.11, "contact_potential_eV": 0.07}, "definitions": {"work_of_separation_J_per_m2": "The energy to part the interface into two relaxed slabs, with the film still strained.", "shortest_distance_across_A": "The shortest distance between an atom of the substrate and one of the film.", "contact_potential_eV": "The film's work function less the substrate's, on the bare faces that join.", "standard_errors": "Rough allowances for tied endings, a field in a slab, charge in r²SCAN's bands or a semimetal's gap on the k-mesh. They aren't statistical, and leave out the method's own error."}, "search": ["the learned potential PET-MAD, with D3's dispersion, relaxed 120 placings of 6 pairs of endings, and has a work of separation of 5.48 J/m² for this one", "W ends, before relaxing and in one cell of its face, in W, W₃ at 0.7 Å, W at 1.5 Å, W₃ at 2.2 Å", "Pt₆Si₅ ends, before relaxing and in one cell of its face, in Si, PtSi at 0.8 Å, Pt₂ at 2.5 Å"], "other_endings": ["in the same DFT with W ending in W₃, W at 0.7 Å, W₃ at 1.5 Å, W at 2.2 Å, which ranks 0.23 J/m² behind: contact potential +0.65 eV and work of separation 5.26 J/m², with a bare work function of 4.49 eV for W and Si–W nearest across (its joined cell's furthest atom, of Pt, moved 2.16 Å; less sure, for a rearranged joined cell)", "in the same DFT with Pt₆Si₅ ending in Pt, PtSi at 0.4 Å, Si at 1.7 Å, PtSi at 2.6 Å, which ranks 0.31 J/m² behind: contact potential +0.81 eV and work of separation 5.00 J/m², with a bare work function of 5.17 eV for Pt₆Si₅ and Si–W nearest across (its joined cell's furthest atom, of Pt, moved 0.36 Å)", "another pair of endings ties with the first, in this ranking or in the potential's alone, so its values could have come first"], "bonding": "shortest distance across 2.49 Å (Si–W, the film's atom first); contacts within 1.17 times their covalent radii and 0.7 Å of both atoms' shortest: Si–W 34.1 per nm² at 2.49–3.07 Å, Pt–W 15.9 per nm² at 2.67–3.09 Å", "structure": {"cell_A": [[7.123, 0.0, 0.0], [-3.562, 6.169, 0.0], [0.0, 0.0, 38.4]], "symbols": "W W W W W W W W W W W W W W W W W W W W W W W W W W W W W W W W Pt Si Pt Pt Si Pt Si Pt Si Pt Pt Si Si Pt Pt Si Si Pt Pt Si Pt Si Pt Si Pt Pt Si Pt Si Pt Si Pt Pt Si Si Pt Pt Si Si Pt Pt Si Pt Si", "substrate_atoms": 32, "positions_from_the_learned_potential_A": [[2.98, 4.6, 6.66], [1.67, 0.27, 6.66], [6.06, 1.3, 6.66], [3.56, 2.06, 7.16], [0.93, 5.58, 7.88], [-1.73, 4.17, 7.89], [0.82, 2.57, 7.89], [-3.56, 6.17, 8.71], [2.72, 0.52, 9.38], [5.31, 2.09, 9.38], [2.66, 3.55, 9.38], [0.0, 4.11, 10.08], [0.89, 1.54, 10.8], [1.78, 6.16, 10.8], [-2.67, 4.63, 10.8], [3.56, 2.06, 11.55], [-0.89, 2.57, 12.27], [1.77, 4.11, 12.27], [-0.89, 5.65, 12.28], [7.12, 0.0, 12.99], [4.44, 3.57, 13.7], [1.79, 2.05, 13.71], [4.45, 0.53, 13.73], [-0.01, 4.12, 14.41], [2.67, 4.64, 15.13], [-1.84, 6.15, 15.17], [-0.84, 1.56, 15.19], [3.56, 2.04, 15.99], [0.82, 5.68, 16.54], [-1.76, 3.97, 16.52], [1.05, 2.71, 16.58], [3.44, 6.16, 17.3], [2.08, 0.99, 31.71], [1.65, 3.29, 31.74], [4.98, 1.37, 31.29], [0.23, 2.05, 29.79], [3.54, 0.14, 29.74], [3.09, 2.46, 29.45], [1.4, 3.43, 28.11], [-0.83, 2.66, 27.31], [3.77, 2.06, 27.24], [1.56, 3.34, 25.72], [2.68, 0.62, 25.62], [-0.59, 2.53, 24.81], [2.99, 2.53, 23.95], [0.97, 3.69, 22.99], [3.3, 0.31, 22.9], [1.27, 1.47, 21.95], [4.77, 1.49, 21.1], [1.74, 3.32, 20.28], [2.67, 0.56, 20.2], [0.4, 1.95, 18.87], [4.97, 1.65, 18.46], [2.34, 0.45, 17.73], [3.86, 4.07, 31.71], [6.99, 0.21, 31.74], [-0.36, 4.45, 31.29], [2.01, 5.14, 29.79], [-1.8, 3.23, 29.74], [-2.25, 5.54, 29.45], [6.74, 0.35, 28.11], [0.95, 5.75, 27.31], [-1.57, 5.15, 27.24], [6.9, 0.25, 25.72], [4.46, 3.71, 25.62], [1.19, 5.61, 24.81], [-2.36, 5.62, 23.95], [6.32, 0.62, 22.99], [5.1, 3.38, 22.94], [3.08, 4.54, 22.04], [-0.51, 4.49, 21.18], [6.8, 0.25, 20.32], [4.45, 3.73, 20.23], [1.68, 5.34, 18.91], [-0.36, 4.24, 18.73], [3.25, 3.64, 17.96]], "relaxed_positions_A": [[2.98, 4.6, 6.66], [1.67, 0.27, 6.66], [6.06, 1.3, 6.66], [3.56, 2.06, 7.16], [0.93, 5.58, 7.88], [-1.73, 4.17, 7.89], [0.82, 2.57, 7.89], [-3.56, 6.17, 8.71], [2.72, 0.52, 9.38], [5.31, 2.09, 9.38], [2.66, 3.55, 9.38], [0.0, 4.11, 10.08], [0.89, 1.54, 10.8], [1.78, 6.16, 10.8], [-2.67, 4.63, 10.8], [3.56, 2.06, 11.55], [-0.88, 2.57, 12.27], [1.77, 4.12, 12.27], [-0.89, 5.66, 12.28], [7.13, 0.0, 12.99], [4.45, 3.57, 13.71], [1.8, 2.05, 13.72], [4.46, 0.52, 13.74], [-0.01, 4.11, 14.45], [2.7, 4.66, 15.13], [-1.83, 6.16, 15.2], [-0.81, 1.55, 15.18], [3.56, 2.04, 15.97], [0.87, 5.69, 16.55], [-1.79, 3.98, 16.52], [1.03, 2.74, 16.62], [3.4, 6.19, 17.36], [1.98, 0.99, 31.72], [1.55, 3.3, 31.74], [4.89, 1.37, 31.3], [0.13, 2.06, 29.8], [3.44, 0.15, 29.74], [2.99, 2.46, 29.45], [1.3, 3.44, 28.11], [-0.93, 2.67, 27.31], [3.67, 2.07, 27.24], [1.46, 3.34, 25.72], [2.58, 0.63, 25.62], [-0.69, 2.53, 24.81], [2.89, 2.54, 23.95], [0.88, 3.72, 22.95], [3.23, 0.3, 22.94], [1.19, 1.49, 22.0], [4.69, 1.49, 21.16], [1.63, 3.22, 20.15], [2.56, 0.61, 20.22], [-0.06, 2.12, 18.78], [4.73, 1.51, 18.6], [2.32, 0.48, 17.75], [3.76, 4.08, 31.72], [6.9, 0.21, 31.74], [-0.46, 4.45, 31.3], [1.91, 5.14, 29.8], [-1.9, 3.23, 29.74], [-2.35, 5.55, 29.45], [6.64, 0.36, 28.11], [0.85, 5.75, 27.31], [-1.67, 5.15, 27.24], [6.8, 0.26, 25.72], [4.36, 3.71, 25.62], [1.09, 5.62, 24.81], [-2.45, 5.62, 23.95], [6.22, 0.62, 22.99], [5.01, 3.36, 22.95], [2.95, 4.55, 21.98], [-0.65, 4.56, 21.22], [6.8, 0.35, 20.32], [4.36, 3.73, 20.25], [1.76, 5.28, 18.99], [-0.42, 4.45, 18.76], [3.25, 3.61, 17.96]], "largest_force_eV_per_A": 0.025}, "notes_on_the_results": {"warnings": ["The joined cell has rearranged, moving an atom of Si in Pt₆Si₅ by 1.3 Å, and another search could end elsewhere."]}, "run_times": ["structure search with the learned potential PET-MAD and D3 (76 atoms): 278 s on 16 vCPUs (Intel Xeon).", "r²SCAN+rVV10 relaxation of a slab in our DFT code, 7 runs (32 to 76 atoms): 82 to 823 s each on 16 vCPUs (AMD EPYC, Intel Xeon).", "r²SCAN+rVV10 single point of a slab in our DFT code, 7 runs (32 to 76 atoms): 29 to 299 s each on 16 vCPUs (AMD EPYC, Intel Xeon)."]}